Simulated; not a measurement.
{"formula": "FeRh3", "space_group": "Cmmm", "property": "electric field gradients and quadrupole couplings", "method": {"name": "r²SCAN", "program": "dft", "known_error": "In our tests on 74 crystals, none a known magnet or with a U, 83 quadrupole couplings lay typically 10% from the measured ones, but small ones can be far off, and in four salts with nearly degenerate d orbitals Fe's Mössbauer splittings were mostly 1.6 to 3 times too large."}, "notes": ["The gradients are for atoms at rest. Vzz is the tensor's principal value of largest size. A site's number counts its element's sites in the structure's order.", "The gradients are those of the magnetic state, whose order, uneven filling of the orbitals or slight distortion can give a site a gradient or an asymmetry that the structure's symmetry forbids. Where it makes a site's atoms differ, the largest is given.", "The remaining notes are on the crystal's structure and ground state.", "r²SCAN puts the magnetic metals Cr, Fe and Co too low in energy beside many of their compounds, so one that has been made can seem unstable, most of all where that element is among its competing phases.", "r²SCAN can give a metal moments that are too large, or that the real one lacks, and can choose the wrong order."], "caution": "Some of these results are doubtful; see the notes after them.", "structure": {"cell": {"a": 5.374, "b": 7.434, "c": 2.695}, "sites": [["Fe", "2a", 0, 0, 0], ["Rh", "2b", 0.5, 0, 0], ["Rh", "4f", 0.25, 0.25, 0.5]], "relaxed_in": "r²SCAN", "starting_structure": "a calculated one from the Alexandria database"}, "values": {"sites": {"Fe": {"Vzz_1e21_V_per_m2": 0.3, "asymmetry": 0.41, "Vzz_axis": "along b"}, "Rh1": {"Vzz_1e21_V_per_m2": 2.45, "asymmetry": 0.18}, "Rh2": {"Vzz_1e21_V_per_m2": 2.55, "asymmetry": 0.47}}}, "ground_state": {"method": "r²SCAN", "program": "dft", "energy_above_hull_meV_per_atom": 26, "magnetic_order": "antiferromagnetic"}, "notes_on_the_results": {"notes": ["At Fe, a coarser mesh of k-points changes the gradient by 6%.", "By Löwdin's projections, Fe's d orbitals hold 6.43 electrons, and dxy + dx²−y² − (dxz + dyz)/2 − dz² is +0.04, with z along the axis of Vzz. These counts move charge from anions to cations, so they compare only between sites with like neighbours, and to about 0.03 electron. A positive imbalance makes Vzz more positive, but uneven p orbitals, which aren't counted, often outweigh it.", "At Rh1 and Rh2, a coarser mesh of k-points may change the gradient by up to a quarter, or by 0.04 × 10²¹ V/m² where it is small.", "The remaining notes are on the crystal's structure and ground state.", "Another structure of this formula, one from the Materials Project in space group P6_3/mmc, lies 6 meV per atom below the crystal."]}, "run_times": {"this_property": ["r²SCAN single point with electric field gradients, 2 runs (8 atoms, spin-polarised): 19 s (1,728 k-points) and 26 s (3,520 k-points) on 16 vCPUs (AMD EPYC).", "r²SCAN single point (8 atoms, 840 k-points, spin-polarised): 11 s on 16 vCPUs (AMD EPYC).", "Together these used 15 vCPU-minutes."]}}